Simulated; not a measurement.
{"formula": "Y3Ni8Cu", "space_group": "R3m", "property": "Bader charges", "method": {"name": "r²SCAN, with Bader's analysis of the density", "program": "our DFT code", "known_error": "In our tests on over 100 crystals, our DFT code's and VASP's mean charges of an element differed by 0.01 e in the median, and by about 0.3 e at most, in perchlorates, where our DFT code's match a calculation with all the electrons."}, "notes": ["Sites are numbered by element in the order of the structure's list, and are given only where an element's atoms differ by 0.05 e or more.", "A Bader charge is not an oxidation state: in a salt it's usually smaller, and in an alloy it also counts how the atoms share the space.", "Our own script averages the atoms' charges, and gives any maximum of the density on a bond between two like atoms of a non-metal or metalloid to those atoms.", "Electrons between the atoms, as in an electride, count as an atom's unless the density has a maximum there."], "caution": "The crystal's structure or ground state is in some doubt; see the notes after the results.", "structure": {"cell": {"a": 4.927, "c": 24.247}, "sites": [["Y", "3a", 0, 0, 0], ["Y", "3a", 0, 0, 0.1303], ["Y", "3a", 0, 0, 0.5191], ["Ni", "3a", 0, 0, 0.3192], ["Ni", "3a", 0, 0, 0.8197], ["Ni", "9b", 0.1684, 0.8316, 0.4015], ["Ni", "9b", 0.1687, 0.8313, 0.9041], ["Cu", "3a", 0, 0, 0.6392]], "relaxed_in": "r²SCAN", "starting_structure": "a calculated one from the Alexandria database"}, "values": {"mean_charges_e": {"Y": 1.55, "Ni": -0.56, "Cu": -0.21}, "charges_of_unlike_sites_e": {"Y1": 1.6, "Y2": 1.53, "Y3": 1.53, "Ni1": -0.41, "Ni2": -0.68, "Ni3": -0.57, "Ni4": -0.55}, "mean_basin_volumes_Å3": {"Y": 13.9, "Ni": 14.2, "Cu": 14.7}}, "ground_state": {"method": "r²SCAN", "program": "our DFT code", "energy_above_hull_meV_per_atom": 33, "magnetic_order": "ferromagnetic", "kind_of_order_is_decided_in_this_method": false}, "notes_on_the_results": {"notes": ["The remaining notes are on the crystal's structure and ground state.", "The magnetic order is undecided, since the lowest states are too close to rank with confidence. DFT often gives a metal weak moments that the real one lacks, so this one's may not be real."]}, "run_times": {"this_property": ["Our DFT code, r²SCAN single point with Bader charges (12 atoms, 500 k-points, spin-polarised): 89 s on 16 vCPUs (AMD EPYC)."]}}